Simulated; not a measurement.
{"formula": "Na2WMoO6", "space_group": "P2_1/c", "property": "relaxed structure and formation energy", "method": {"name": "r²SCAN+U (U = 3 eV on W and 2.7 eV on Mo)", "program": "dft", "known_error": "On oxides and halides with a U in our tests, it missed measured formation enthalpies by 0.03 eV per atom and volumes by 1% on average. Its competing phases and elements may have used any of our builds. Put on one zero, their energies agreed within 0.13 meV per atom in nine of ten, but about one magnetic run in fifty ended in another state."}, "notes": ["A learned potential took the relaxation's first steps, and DFT finished it. No distortion of lower symmetry was looked for, except any that an order of spins or orbitals brings, so the crystal may be unstable against one.", "The values with spin–orbit coupling rest on a further run, with no atom moved and the spins started along c. All the others leave it out.", "The hull is built from a list of measured and predicted phases of these elements, in the same method. Most of those were relaxed by a learned potential and then loosely by DFT, which in a few left the potential's cell as it was.", "The energies of the metals with a U, and of O₂, F₂ and Cl₂, each have a shift that is fitted to measured formation enthalpies.", "A label such as O1 counts that element's sites, in the structure's order.", "The formation energy is relative to bcc Na, W's fitted energy, Mo's fitted energy and O₂'s fitted energy.", "Our list of phases has no other structure of this formula, so none was compared.", "Its gap is called direct or indirect in the zone of the magnetic cell, which is twice as large as the crystal's primitive cell and folds its bands.", "The formation energy isn't corrected for spin–orbit coupling.", "The gap in r²SCAN+U may be too narrow, but a U on Mo or W can also open a gap in a crystal that is really a metal.", "r²SCAN+U can choose the wrong magnetic order, or give one to a crystal that really has none."], "caution": "Some of these results are doubtful; see the notes after them.", "structure": {"cell": {"a": 5.427, "b": 5.502, "c": 9.403, "beta": 125.31}, "sites": [["Na", "4e", 0.2557, 0.026, 0.7498], ["W", "2a", 0, 0, 0], ["Mo", "2d", 0.5, 0, 0.5], ["O", "4e", 0.1786, 0.0113, 0.2459], ["O", "4e", 0.2447, 0.7192, 0.0345], ["O", "4e", 0.3094, 0.2053, 0.0352]], "relaxed_in": "r²SCAN+U (U = 3 eV on W and 2.7 eV on Mo)", "before_relaxation": {"source": "a calculated one from the Open Quantum Materials Database", "space_group": "P2_1/c", "cell": {"a": 5.425, "b": 5.465, "c": 9.432, "beta": 125.11}, "sites": [["Na", "4e", 0.2532, 0.0195, 0.7499], ["W", "2a", 0, 0, 0], ["Mo", "2d", 0.5, 0, 0.5], ["O", "4e", 0.1973, 0.0075, 0.2487], ["O", "4e", 0.2424, 0.7198, 0.026], ["O", "4e", 0.3069, 0.2171, 0.026]]}}, "values": {"formation_energy_eV_per_atom": -2.187, "energy_above_hull_meV_per_atom": 28, "band_gap_eV": 0.55, "gap_is_direct": false, "least_direct_gap_eV": 0.74, "density_g_per_cm3": 6.11, "volume_Å3_per_atom": 11.46, "magnetic_order": "antiferromagnetic", "kind_of_order_is_decided_in_this_method": true, "net_moment_μB_per_formula_unit": 0.0, "band_gap_with_spin_orbit_eV": 0.53, "dimensions_of_bonding": 3, "is_polar": false, "nearest_neighbours_Å": {"W–O": 1.89, "Mo–O": 1.98, "Na–O": 2.39}, "neighbours": {"Na": "10 O at 2.39 to 3.05 Å [2 more O at 3.19 Å]", "W": "6 O (2 at 1.89, 2 at 1.92 and 2 at 1.94 Å) [WO₆ octahedron]", "Mo": "6 O (2 at 1.98, 2 at 2.00 and 2 at 2.05 Å) [MoO₆ octahedron]", "O1": "1 W at 1.92 Å, 1 Mo at 1.98 Å (W–O–Mo 158°) and 4 Na (2 at 2.39 to 2.58 and 2 at 2.98 to 3.05 Å)", "O2": "1 W at 1.94 Å, 1 Mo at 2.00 Å (W–O–Mo 158°) and 3 Na (1 at 2.40, 1 at 2.66 and 1 at 2.69 Å)", "O3": "1 W at 1.89 Å, 1 Mo at 2.05 Å (W–O–Mo 158°) and 3 Na (1 at 2.40, 1 at 2.65 and 1 at 2.71 Å)"}, "shortest_distances_of_other_pairs_Å": {"Na–W": 3.24, "Na–Mo": 3.24, "Na–Na": 3.82, "W–Mo": 3.84}, "lowest_mixture_of_other_formulas": [{"formula": "Na2WO4", "space_group": "Fd-3m", "share_of_atoms": 0.7, "formation_energy_eV_per_atom": -2.284, "structure_is_from": "the Materials Project"}, {"formula": "MoO2", "space_group": "P4_2/mnm", "share_of_atoms": 0.3, "formation_energy_eV_per_atom": -2.052, "structure_is_from": "the Materials Project"}], "energy_above_that_mixture_meV_per_atom": 28}, "notes_on_the_results": {"notes": ["Through its 10 O, Na shares faces with 2 Na, 2 W and 2 Mo, edges with 4 Na, 2 W and 2 Mo, and corners with 8 Na. Through its 6 O, W shares faces with 4 Na, edges with 4 Na, and corners with 6 Mo. Through its 6 O, Mo shares faces with 4 Na, edges with 4 Na, and corners with 6 W.", "Occupations of the d shells' natural orbitals, out of 1 for each spin, with U = 2.7 eV on Mo and 3 eV on W: W, majority 0.40, 0.39, 0.38, 0.36, 0.34 and minority 0.39, 0.38, 0.36, 0.33, 0.30; Mo, majority 0.95, 0.92, 0.36, 0.33, 0.30 and minority 0.33, 0.31, 0.23, 0.19, 0.17.", "The electrons with a U may settle in several states, and this is the lowest that a search found in this cell."]}, "run_times": {"relaxation_and_ground_state": ["The learned potential PET-MAD, first guess at the structure, which DFT may not use (20 atoms): 12 s on 4 vCPUs (Intel Xeon).", "r²SCAN+U single point, 2 runs (20 atoms, 36 k-points, spin-polarised): 48 s to 3.6 min each on 4 vCPUs (Intel Xeon).", "r²SCAN+U single point, 7 runs (spin-polarised): from 51 s to 4.7 min (both of those: 40 atoms, 32 k-points, light settings) on 16 vCPUs, summing to 16 min.", "r²SCAN+U single point, 2 runs (40 atoms, 90 k-points, spin-polarised): 3.2 to 3.5 min each on 32 vCPUs (Intel Xeon).", "r²SCAN+U search for the lowest filling of the orbitals (20 atoms, 12 k-points, spin-polarised, light settings): 8.2 min on 4 vCPUs (Intel Xeon).", "r²SCAN+U search for the lowest filling of the orbitals (40 atoms, 8 k-points, spin-polarised, light settings): 74 s on 16 vCPUs (Intel Xeon).", "r²SCAN+U single point, 7 runs (spin-polarised): from 13 s (40 atoms, 16 k-points, light settings) to 2.0 min (20 atoms, 192 k-points) on 16 vCPUs, summing to 5.0 min.", "r²SCAN+U single point, 2 runs (20 atoms): 16 s (60 k-points, light settings) and 27 s (36 k-points, spin-polarised) on 4 vCPUs (Intel Xeon).", "r²SCAN+U relaxation, 7 runs: from 43 s (20 atoms, 90 k-points, 15 steps) to 4.0 min (20 atoms, 200 k-points, spin-polarised, 10 steps) on 16 vCPUs, summing to 16 min.", "r²SCAN+U relaxation (40 atoms, 48 k-points, spin-polarised, 8 steps): 16 min on 32 vCPUs (Intel Xeon).", "r²SCAN+U single point with band energies, 4 runs (40 atoms, spin-polarised): from 23 s (36 k-points, bands at 14 k-points) to 1.8 min (90 k-points, bands at 175 k-points) on 16 vCPUs, summing to 3.9 min.", "r²SCAN+U+SOC single point with band energies (40 atoms, 36 k-points, bands at 14 k-points): 88 s on 16 vCPUs (AMD EPYC).", "Together these used 25 vCPU-hours."]}}